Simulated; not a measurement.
{"formula": "InAs", "space_group": "F-43m", "property": "point defect", "of": {"defect": "As on In's site"}, "method": {"name": "r²SCAN+rVV10 supercell at one k-point, searched from several starting structures in PBEsol, corrected for its size, and set against HSE06's band edges, with the energies of the states that are stable or nearly so from a larger supercell of 128 atoms", "program": "VASP 6.6.1, with our DFT code for the band edges and the permittivity, and pydefect 0.10.1 for the correction", "known_error": "This sort of defect wasn't checked systematically, but donors' levels deeper than 0.1 eV were 0.4 eV from measured ones on average, and anion vacancies' 0.6 eV; formation energies were 0.5 eV off for Schottky and Frenkel pairs, nearly all in halides, and a like calculation of neutral oxygen vacancies was 0.8 eV off; those tests had no larger supercell."}, "notes": ["Charges from +2 to −2 were calculated, in a supercell of 54 atoms whose images lie 12.9 Å apart. There, at one mean-value k-point, away from Γ, VASP relaxed 16 defect structures with PBEsol, and then, with r²SCAN+rVV10, the best at each charge that the defect held. A relaxation stops, often at its first step in the second functional, once it is predicted to gain under 4 meV more in the first or 8 meV in the second, and that gain is counted. One that runs out of steps may have up to 50 meV left. The size correction (after Kumagai and Oba) uses a static permittivity of 14.9, from our DFT code's perturbation theory with r²SCAN. That functional gives this crystal a direct gap of only 0.15 eV, so the permittivity is a rough one, from a coarse k-mesh that avoids the points of high symmetry.", "Only the nearest neighbours are listed, so longer bonds may be left out."], "caution": "Some of these results are doubtful; see the notes after them.", "structure": {"cell": {"a": 6.082}, "sites": [["In", "4a", 0, 0, 0], ["As", "4c", 0.25, 0.25, 0.25]], "relaxed_in": "r²SCAN+rVV10", "starting_structure": "a measured one from the Crystallography Open Database"}, "values": {"host_band_gap_eV": 0.43, "stable_charges": [2, 1, 0], "further_charges_may_be_stable": true, "transition_levels": [{"charges": "+2/+1", "above_valence_band_eV": 0.15, "below_conduction_band_eV": 0.27}, {"charges": "+1/0", "above_valence_band_eV": null, "below_conduction_band_eV": null}], "formation_energy_with_fermi_level_at_valence_band_top_eV": {"+2": 0.69, "+1": 0.84, "0": null}, "formation_energy_with_fermi_level_in_mid_gap_eV": 1.05, "growth_for_these_energies": {"favours_the_defect": "most", "chemical_potentials_from_elements_at_0_K_eV": {"As": 0.0, "In": -0.72}, "in_equilibrium_with": ["elemental As"]}, "opposite_growth": {"chemical_potentials_from_elements_at_0_K_eV": {"As": -0.72, "In": 0.0}, "in_equilibrium_with": ["elemental In"], "adds_to_formation_energy_eV": 1.44}, "unpaired_electrons": {"+2": 0, "+1": 1}, "capture_of_a_carrier": {"charge_before": 2, "captures": "electron", "zero_phonon_line_eV": 0.27, "relaxation_energy_eV": 0.17, "mean_phonon_energy_meV": 21, "huang_rhys_factor": 8.0, "classical_barrier_to_nonradiative_capture_eV": 0.02, "emission_peak_if_radiative_eV": null, "emission_width_at_300_K_eV": null}}, "ground_state": {"method": "r²SCAN+rVV10", "program": "our DFT code", "energy_above_hull_meV_per_atom": 0, "magnetic_order": "none"}, "notes_on_the_results": {"notes": ["Aligned by the mean electrostatic potential, HSE06's valence-band top lies 0.14 eV below r²SCAN+rVV10's, and its conduction-band bottom 0.16 eV above r²SCAN+rVV10's, whose gap is 0.13 eV with the supercell's settings. Unless it is said below, a deep level stays put while those edges move, so its depth changes by that edge's shift.", "With r²SCAN+rVV10, VASP also relaxed the states that are stable or nearly so in a larger supercell, of 128 atoms whose images lie 17.2 Å apart, and corrected them likewise. That changed their energies by −0.09 eV at +2, +0.02 eV at +1 and +0.12 eV at 0. The results include those changes, while the structures, the relaxation that follows a capture and any other state's energy are the first cell's. Counting from the valence-band top, the first cell alone gave (+2/+1) at 0.05 eV; (+1/0) at 0.41 eV. A still larger cell might move (+2/+1) by up to as much again, either way.", "The level (+1/0) isn't given: a further electron may well be held like the one before it, but this method can't show how deeply. It isn't known whether the defect can turn negative.", "At a charge of +2, it has 4 As at 2.51 Å, where In had 4 As at 2.63 Å. At a charge of +1, with one unpaired electron and 73% of the atoms' spin on five As, it has 4 As at 2.53 to 2.58 Å, where In had 4 As at 2.63 Å.", "At a charge of +2 the defect can capture an electron from the conduction-band bottom, which frees 0.27 eV. The atoms then move, by 2.2 amu^½ Å in mass-weighted distance, and give 0.17 eV to phonons, so the emission peaks at 0.10 eV. Of that relaxation, 0.02 eV is the correction for the cell's size, mostly for the ions' polarisation beyond it. The motion and its forces are only those within the cell. By the forces that set off that motion, the phonons' mean energy is 21 meV, and so the Huang–Rhys factor is 8.0. That makes the band 0.14 eV wide at half its height in the cold, and 0.22 eV at 300 K. The two states' parabolas cross 0.02 eV up, which is the classical barrier to capture without light. Any error in HSE06's gap passes into these energies. Stiff modes rule the phonons' mean energy, so the Huang–Rhys factor is a lower bound. By these energies so much of what the capture frees goes to phonons that it would hardly give light, so its peak and width are only for information. In our tests in GaN, this method's emission peaks were 0.15 to 0.9 eV too low.", "That near the valence-band top, and at so high a charge, (+2/+1) may not lie in the gap at all, given the error of the correction for the cell's size. Not every starting structure settled in the search for a distortion that traps an electron at a charge of +2, so a lower state at a charge of +1 may have been missed.", "These further numbers aren't settled. By r²SCAN+rVV10's own states, at +2, +1, 0, −1 and −2, (+1/0) lies 0.09 eV inside the conduction band. At a charge of +1 the search for a trapped electron found one that is bound by 0.36 eV, but its level reached the gap's other edge, where this method can't follow it.", "These numbers aren't settled, and are only for information. With the Fermi level at the valence-band top, the formation energy came out at 1.26 eV or less at a charge of 0. A bound isn't a run's energy, but that of the next charge with a weakly bound carrier added.", "With the Fermi level at the valence-band top, the formation energy is 2.67 eV at a charge of −1 and 4.33 eV at −2. By these runs those charges are never stable, and in a larger cell the defect may not keep them.", "The remaining notes are on the crystal's structure and ground state.", "In r²SCAN+rVV10, a gap as narrow as this crystal's is often half the real one, or less."]}, "run_times": {"this_property": ["Our DFT code, r²SCAN single point, 2 runs (2 atoms): 2 s (6×6×6 k-mesh) and 6 s (9×9×9 k-mesh) on 4 vCPUs (AMD EPYC 9R45).", "Our DFT code, r²SCAN single point with band energies, 4 runs (2 atoms, 7×7×7 k-mesh): from 3 s (bands at 2 k-points) to 5 s (bands at 4 k-points) on 4 vCPUs, summing to 16 s.", "Our DFT code, HSE06 single point with band energies, 2 runs (2 atoms, 7×7×7 k-mesh): 5 s (bands at 1 k-point) and 17 s (bands at 2 k-points) on 16 vCPUs (AMD EPYC).", "Our DFT code, r²SCAN DFPT permittivity and Born charges with their ground state (2 atoms, 5×5×5 k-mesh): 16 s on 4 vCPUs (Intel Xeon Platinum 8488C).", "Our DFT code, r²SCAN DFPT Γ-point phonons with their ground state (2 atoms, 5×5×5 k-mesh): 31 s on 4 vCPUs (Intel Xeon Platinum 8259CL).", "pydefect, finite-size charge corrections, 25 runs: 2 to 3 s each on 4 vCPUs, summing to 57 s.", "Its runs, timed or not, include those on the perfect crystal, and any on an element, but not those behind its hull of competing phases."]}}